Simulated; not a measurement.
{"formula": "NaBa3Ir2O9", "space_group": "P6_3/mmc", "property": "relaxed structure and formation energy", "method": {"name": "r²SCAN", "program": "dft", "known_error": "On oxides and halides in our tests, it missed measured formation enthalpies by 0.07 eV per atom and volumes by 1% on average. Its competing phases and elements may have used any of our builds. Put on one zero, their energies agreed within 0.13 meV per atom in nine of ten, but about one magnetic run in fifty ended in another state."}, "notes": ["A learned potential took the relaxation's first steps, and DFT finished it. No distortion of lower symmetry was looked for, except any that an order of spins or orbitals brings, so the crystal may be unstable against one.", "The values with spin–orbit coupling rest on a further run, with no atom moved and the spins started along c. All the others leave it out.", "The hull is built from a list of measured and predicted phases of these elements, in the same method. Most of those were relaxed by a learned potential and then loosely by DFT, which in a few left the potential's cell as it was.", "In our tests the cohesive energies of 22 transition metals missed by 0.4 eV per atom on average, and a compound carries its elements' errors in proportion.", "A label such as Ba1 counts that element's sites, in the structure's order.", "The formation energy is relative to bcc Na, bcc Ba, fcc Ir and O₂ molecules.", "Its two gaps alone don't show whether spin–orbit coupling has inverted the bands.", "With spin–orbit coupling a gap in r²SCAN is usually too narrow, unless the bands are inverted, so it needn't be nearer the real one than the gap without.", "The magnetic orders were compared without spin–orbit coupling, which is strong on Ir, and can change which is lowest.", "r²SCAN can choose the wrong magnetic order, or give one to a crystal that really has none."], "caution": "Some of these results are doubtful; see the notes after them.", "structure": {"cell": {"a": 5.9, "c": 14.389}, "sites": [["Na", "2a", 0, 0, 0], ["Ba", "2b", 0, 0, 0.25], ["Ba", "4f", "1/3", "2/3", 0.0888], ["Ir", "4f", "1/3", "2/3", 0.6594], ["O", "6h", 0.5111, 0.0222, 0.25], ["O", "12k", 0.1784, 0.3568, 0.5894]], "relaxed_in": "r²SCAN", "before_relaxation": {"source": "a measured one from the Crystallography Open Database", "space_group": "P6_3/mmc", "cell": {"a": 5.866, "c": 14.596}, "sites": [["Na", "2a", 0, 0, 0], ["Ba", "2b", 0, 0, 0.25], ["Ba", "4f", "1/3", "2/3", 0.0872], ["Ir", "4f", "1/3", "2/3", 0.6566], ["O", "6h", 0.517, 0.034, 0.25], ["O", "12k", 0.1777, 0.3554, 0.588]]}}, "values": {"formation_energy_eV_per_atom": -1.969, "energy_above_hull_meV_per_atom": 0, "cohesive_energy_eV_per_atom": 5.1, "band_gap_eV": 0.33, "gap_is_direct": false, "least_direct_gap_eV": 0.44, "density_g_per_cm3": 7.38, "volume_Å3_per_atom": 14.46, "magnetic_order": "antiferromagnetic", "kind_of_order_is_decided_in_this_method": false, "net_moment_μB_per_formula_unit": 0.0, "formation_energy_with_spin_orbit_eV_per_atom": -1.976, "band_gap_with_spin_orbit_eV": 0.2, "dimensions_of_bonding": 3, "is_polar": false, "nearest_neighbours_Å": {"Ir–O": 1.88, "Na–O": 2.23, "Ba–O": 2.94}, "neighbours": {"Na": "6 O at 2.23 Å [NaO₆ octahedron]", "Ba1": "12 O (6 at 2.94 and 6 at 2.95 Å) [BaO₁₂ anticuboctahedron]", "Ba2": "12 O (9 at 2.95 and 3 at 3.01 Å) [BaO₁₂ cuboctahedron]", "Ir": "6 O (3 at 1.88 and 3 at 2.06 Å) [IrO₆ octahedron, angles 84 to 94°]", "O1": "2 Ir at 2.06 Å (79° apart) and 4 Ba at 2.95 Å", "O2": "1 Ir at 1.88 Å, 1 Na at 2.23 Å and 4 Ba (1 at 2.94, 2 at 2.95 and 1 at 3.01 Å)"}, "shortest_distances_of_other_pairs_Å": {"Ir–Ir": 2.61, "Ba–Ir": 3.55, "Na–Ba": 3.6}, "lowest_mixture_of_other_formulas": [{"formula": "Ba2IrO5", "space_group": "Pnma", "share_of_atoms": 0.64, "formation_energy_eV_per_atom": -2.066, "structure_is_from": "Alexandria"}, {"formula": "Na3IrO4", "space_group": "C2/m", "share_of_atoms": 0.16, "formation_energy_eV_per_atom": -1.464, "structure_is_from": "our own calculations"}, {"formula": "NaBa4Ir2O9", "space_group": "P321", "share_of_atoms": 0.107, "formation_energy_eV_per_atom": -2.131, "structure_is_by_analogy": true}, {"formula": "Ba2Ir3O9", "space_group": "I23", "share_of_atoms": 0.093, "formation_energy_eV_per_atom": -1.595, "structure_is_from": "the Materials Project"}], "energy_above_that_mixture_meV_per_atom": -36}, "measured": ["Measured at an unlisted temperature: a = 5.866 Å and c = 14.596 Å (Kim et al., Journal of Solid State Chemistry 177, 1493, 2004; COD 1536637). The relaxed volume is 0.3% smaller. In the measured cell, the relaxed fractional coordinates put every atom within 0.06 Å of its measured place.", "Measured: volume 14.50 Å³/atom (diffraction)."], "notes_on_the_results": {"notes": ["Through its 6 O, Na shares faces with 8 Ba, and corners with 6 Ir. Through its 12 O, Ba1 shares faces with 2 Na, 6 Ba and 6 Ir, and corners with 12 Ba. Through its 12 O, Ba2 shares faces with 3 Na, 7 Ba and 4 Ir, and corners with 9 Ba and 3 Ir. Through its 6 O, Ir shares faces with 7 Ba and 1 Ir, and corners with 3 Na and 3 Ba.", "Another structure of this formula, one from the Materials Project in space group C2/c, is level with the crystal, and has nearly the same volume.", "The relaxed crystal is itself among the listed phases, one from the Materials Project, and the Materials Project or the COD lists a sample in its space group.", "The magnetic order is undecided, since the states that were compared may fill their orbitals differently.", "Against the structure on which the magnetic orders were first compared, the lowest one's relaxation shifts atoms by up to 0.06 Å.", "The band gap is indirect, from K to L. The least direct gap lies at a point near k = (0.42, 0.17, 0). Here k is in the reciprocal axes of the conventional cell.", "Without a U, the gap in r²SCAN of a compound with moments on an open d shell can be several times too narrow."]}, "run_times": {"relaxation_and_ground_state": ["The learned potential PET-MAD, first guess at the structure, which DFT may not use (30 atoms): 13 s on 4 vCPUs (Intel Xeon).", "r²SCAN single point, 4 runs (30 atoms): from 18 s (108 k-points, light settings) to 28 s (32 k-points, spin-polarised) on 4 vCPUs (AMD EPYC), summing to 94 s.", "r²SCAN single point, 16 runs (spin-polarised): from 11 s (30 atoms, 108 k-points, light settings) to 36 s (60 atoms, 54 k-points, light settings) on 16 vCPUs (AMD EPYC), summing to 5.8 min.", "r²SCAN relaxation, 3 runs (30 atoms, spin-polarised, 6 steps): from 26 s (147 k-points) to 29 s (50 k-points) on 16 vCPUs (AMD EPYC), summing to 81 s.", "r²SCAN single point with band energies, 4 runs (30 atoms, spin-polarised): from 20 s (50 k-points, bands at 11 k-points) to 49 s (147 k-points, bands at 47 k-points) on 16 vCPUs (AMD EPYC), summing to 2.3 min.", "r²SCAN+SOC single point with band energies, 2 runs (30 atoms, 50 k-points): 45 s (bands at 11 k-points) and 48 s (with a search for the band edges over many further k-points) on 16 vCPUs (AMD EPYC).", "Together these used 3.0 vCPU-hours."]}}